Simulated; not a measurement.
{"material": "amorphous Sb₂₁Si₁₅Te₆₄", "nominal_atomic_percent": {"Sb": 21.0, "Si": 15.0, "Te": 64.0}, "how_its_cells_were_made": "A learned potential (a NEP) cooled 6 melts of about 100 atoms (starting temperature 1200 K) at 0.7 K/ps, under 0.3 GPa, and another, PET-MAD, annealed them. VASP, in r²SCAN+rVV10 without spin, then relaxed each glass's atoms and volume at 0 K. The melts were cooled under a load, which was chosen to bring six trial glasses near their measured densities. So fast a quench leaves more disorder than a real glass has, and the composition may really crystallise or unmix.", "cell": "Number 1 of 6. One cell's values scatter about the glass's.", "atoms_in_the_cell": {"Sb": 20, "Si": 15, "Te": 62}, "structure": {"method": "A learned potential's quench, last relaxed in r²SCAN+rVV10 by our DFT code.", "cubic_cell_side_angstrom": 15.132, "positions_angstrom": {"Sb": [[5.97, 6.19, 0.29], [7.21, 1.73, 11.24], [8.79, 12.55, 6.91], [7.47, 14.04, 3.0], [1.6, 14.46, 8.32], [1.3, 13.75, 12.95], [6.66, 6.15, 4.31], [0.63, 3.12, 9.53], [2.39, 4.12, 1.06], [8.76, 11.41, 14.42], [14.58, 11.04, 15.02], [11.25, 8.44, 12.89], [6.94, 7.93, 11.39], [5.99, 2.01, 1.23], [3.85, 11.07, 12.08], [1.69, 6.93, 10.95], [2.82, 15.12, 2.32], [1.24, 7.76, 14.63], [4.19, 13.3, 5.61], [4.22, 9.25, 4.02]], "Si": [[9.63, 4.76, 10.84], [4.27, 4.41, 8.78], [12.35, 10.71, 7.48], [12.57, 5.73, 4.26], [7.05, 10.47, 3.57], [12.94, 2.72, 3.09], [1.56, 8.26, 6.71], [7.97, 12.08, 10.98], [12.47, 7.9, 1.15], [10.67, 0.39, 1.55], [14.41, 14.6, 2.38], [7.79, 4.89, 7.39], [13.13, 0.74, 10.25], [12.81, 12.99, 7.65], [14.32, 8.27, 6.87]], "Te": [[11.18, 3.64, 4.65], [0.63, 0.98, 0.78], [4.59, 14.86, 0.12], [3.25, 4.52, 11.09], [14.94, 1.54, 11.83], [5.34, 2.07, 8.63], [15.02, 13.16, 6.49], [6.58, 3.34, 5.88], [14.88, 8.26, 1.91], [6.7, 10.24, 9.77], [11.81, 6.2, 14.54], [9.46, 3.49, 8.67], [9.18, 14.62, 14.88], [2.57, 11.66, 14.58], [14.51, 5.6, 10.0], [11.7, 10.2, 0.39], [14.57, 9.04, 12.81], [10.24, 11.68, 12.02], [13.76, 9.35, 9.08], [13.07, 13.34, 10.12], [5.92, 6.32, 8.42], [4.36, 8.28, 12.7], [8.22, 13.98, 9.38], [6.61, 14.75, 5.6], [4.65, 3.69, 14.44], [0.63, 12.54, 2.58], [3.83, 12.75, 8.36], [2.56, 6.4, 5.31], [13.75, 13.4, 13.68], [11.12, 7.51, 3.22], [6.17, 10.1, 5.93], [13.3, 5.96, 6.65], [3.63, 6.59, 1.82], [9.19, 1.09, 3.48], [7.36, 4.53, 12.07], [9.19, 11.79, 3.52], [10.93, 1.06, 11.45], [3.97, 2.51, 3.26], [2.67, 0.53, 5.95], [11.56, 3.68, 12.06], [5.07, 11.49, 2.33], [11.02, 14.21, 6.34], [13.46, 2.02, 8.14], [8.95, 6.56, 5.91], [1.85, 10.24, 5.14], [10.18, 7.14, 10.36], [9.98, 10.16, 7.97], [2.82, 8.59, 8.85], [2.41, 4.24, 7.02], [0.73, 5.13, 13.91], [7.53, 8.27, 2.42], [4.5, 1.13, 11.29], [13.31, 9.94, 5.26], [8.19, 2.03, 14.02], [1.38, 11.89, 10.81], [14.01, 0.88, 4.44], [14.33, 4.81, 2.66], [12.05, 2.31, 0.75], [8.4, 8.58, 13.83], [7.65, 4.68, 2.06], [6.62, 12.75, 13.01], [12.15, 13.54, 2.0]]}}, "density": {"method": "The volume that VASP's r²SCAN+rVV10 gave after the learned potential's quench.", "known_error": "It was about 4% under the measured density in 32 chalcogenide glasses and films.", "g_per_cm3": 5.16}, "thermal_conductivity": {"method": "Calculated by the harmonic theory of Allen and Feldman, in r²SCAN+rVV10 without spin, by our plane-wave PAW DFT code. That relaxed the cell's atoms again at its volume, to 0.003 eV/Å, and found its force constants by perturbation theory, at 300 eV and Γ. They were interpolated to 4×4×4 wavevectors, with the long-ranged forces of the Born charges. A mode's diffusivity sums its couplings to the others by the heat flux, and we gave that sum's delta function a Gaussian's standard deviation of 0.3 meV, which is four spacings of the lower half of the modes. The modes have Bose–Einstein statistics, and the structure is frozen at every temperature. Anharmonicity, the long free paths of sound waves, any electrons' heat and a film's interfaces are left out.", "known_error": "It usually reads low, and it failed its check on changes. For about 35 chalcogenide glasses and films at room temperature, it gave a median of about 0.75 of the measured value, and 0.6 to 1.15 for eight in ten. Most bulk selenides read about 0.7, as did Ge₂Sb₂Te₅, the best-measured film, while one laboratory's films and two Te-rich glasses mostly read high. It followed the changes among bulk Ge–Ga–Se glasses, but among like tellurides it did worse than assuming none. Other temperatures are unchecked, and many such glasses soften or crystallise below 600 K.", "at_300_k_w_per_m_k": 0.134, "along_x_y_and_z_at_300_k_w_per_m_k": [0.136, 0.148, 0.118], "by_temperature_w_per_m_k": {"100 K": 0.125, "150 K": 0.13, "200 K": 0.132, "250 K": 0.133, "300 K": 0.134, "400 K": 0.135, "500 K": 0.135, "600 K": 0.135}}, "dielectric_response": {"method": "Perturbation theory in r²SCAN+rVV10 by our DFT code, on one shifted k-point, with the ions' part from the harmonic modes at Γ. One soft mode can dominate that part in a cell.", "known_error": "These weren't checked against measurements, and defect levels in a quenched cell's gap can inflate them. In 99 chalcogenide cells the electronic constant was a median 6% above that of a method in VASP, and the static one 9%. In this cell, the program warned that the k-points may be too few for this response.", "electronic_dielectric_constant": 13.1, "static_dielectric_constant": 32.3, "mean_born_charges_e": {"Sb": 3.1, "Si": 2.07, "Te": -1.5}}, "run_times": ["r²SCAN+rVV10 relaxation, perturbation theory with a field and Allen–Feldman sums in our DFT code (97 atoms): 1,050 s on 16 vCPUs (AMD EPYC)."]}